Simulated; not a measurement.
{"property": "formation energy and charge levels of a defect in a 2D semiconductor or insulator", "host": "monolayer MoS₂ (2H)", "formula": "MoS2", "defect": "Mo on a site of S beside a vacancy on a site of S across the layer", "symbol": "Mo_S–v_S(across)", "series": ["Atoms on a site of S, beside a vacancy on a site of S across the layer, in monolayer MoS₂, with what is put in changing", "Monolayers with Mo on the site of an anion beside a vacancy on the site of an anion across the layer, with the host changing"], "method": "Plane-wave PAW DFT in our DFT code, on a free-standing monolayer that repeats only in its plane, with no symmetry and no vibrations. r²SCAN+rVV10 made 100 rough relaxations in a cell of 48 sites at one k-point, from different sites, remade bonds, random moves and net spins, and from the lowest neutral shapes among 120 relaxations in the learned potential PET-MAD and in another. r²SCAN+rVV10 relaxed the lowest few at each charge in the main cell of 108 sites at Γ, and HSE06, which has no dispersion here, relaxed the lowest few of those, and each charge's shape at the next. r²SCAN+rVV10 also tried HSE06's lowest. rev-vdW-DF2 relaxed only r²SCAN+rVV10's lowest, or failing that HSE06's. Each of these three functionals has its own lattice, which is held. Forces were brought under 0.025 eV/Å. The charges from −2 to +2 were tried. The screened hybrid is a single point on HSE06's structure. It is r²SCAN with a share of exact exchange that follows the sheet's calculated screening, from 6% at short range to 100% at long range. Spin–orbit coupling is only in the values that name it, which are single points with any moment along the normal. Each listed charge's lowest state in the main cell was tested by our DFT code's search for lower electronic states. A charged cell is corrected to a lone defect by our own form of the dielectric-slab correction (after Komsa and others, Phys. Rev. X 4, 031044), with r²SCAN+rVV10's static polarisabilities and the far atoms' potentials.", "lab_check_and_known_error": "This kind missed its lab check for levels, sites and ionisation energies, and passed it for the type of doping. The levels were measured by tunnelling in Mo and W dichalcogenides on substrates, while these sheets are free, and are themselves uncertain by 0.1 to 0.35 eV. With spin–orbit shifts added, HSE06's one-electron levels missed 21 measured depths by 0.30 eV on average (14% of the gap, against a mark of 10%), mostly by being shallower, and ordered 87% of clearly different pairs rightly. Its charge transition levels missed 12 by 0.29 eV (15%), the screened hybrid's by 0.27 (14%), and both ordered only 55% rightly. HSE06 had the measured type of doping in 24 of 26 cases, and the site, shape or spin in 10 of 14, some of them measured on thicker crystals, and two hosts' ionisation energies missed by 3% on average. Before doubtful measurements were set aside those were 25 of 29, 10 of 15 and, for three hosts, 6%. No formation energy was checked against a measurement. In r²SCAN+rVV10, and mostly in Mo and W dichalcogenides, a cell about twice as large moved formation energies and levels by 0.02 eV on average (under 1% of the mean energy or gap), though a shallow carrier's can move by 0.2. In that functional VASP repeated 49 formation energies to 0.02 eV on average (0.7% of their mean size), and 99 levels to under 0.01 eV (0.3% of the gap). In 59 cases from across this kind, a search with three times the starts found an HSE06 state that was over 0.1 eV lower (4% of a typical gap) at 10 of 195 charges, by up to 0.85 eV, though at none in a Mo or W dichalcogenide.", "definitions": "A defect counts as named while its guests stay near their sites and no other atom leaves its own by most of a bond. Other defects of the same atoms, such as swaps, weren't searched in full. Charge transition levels are thermodynamic, between the lowest shapes and spins found at each charge, and include the weakly screened energy of charging a sheet in vacuum. Of the band gaps, only the screened hybrid's and G₀W₀'s have that energy too, so a level just beyond another method's edge (a negative depth) can be inside a free sheet's gap. The screened hybrid's depths can be a few tenths of an eV too large, as its gap is mostly wider than G₀W₀'s and lacks spin–orbit coupling. A substrate or a dielectric would narrow the gap, and make donors and acceptors shallower. A carrier spreads over the cell if its mean weight on the outer half of the atoms is over 60% of that on all. A charge that is only such a carrier isn't counted, and a method that doesn't hold a charge has no value for its levels. A defect that is positive at mid-gap acts as a donor, and one that is negative as an acceptor, while a neutral one may still be a deep trap. There two charges are given where a level lies within 0.1 eV, and a neutral defect's spread carrier counts as given up. The screening length is 2π times the in-plane polarisability. One-electron levels are Kohn–Sham eigenvalues above that method's valence band, aligned by the far atoms with no charge correction. They're among the ten bands on either side of the last filled one, less those that spread over the cell. Without spin or spin–orbit coupling each holds two electrons. HSE06's solid reservoirs have r²SCAN+rVV10's cells, which are scaled to its own minimum unless they hold layers, chains or molecules. In a limit that is rich in one of the host's elements, the monolayer sets the other's, and no further compound is considered. A method in which the monolayer is unstable against its elements has no such limits. Heights count from the bent sheet, and nearest atoms are in Å from the defect's middle, with z along the normal. Moments are Hirshfeld's. A small v is a vacancy.", "notes": ["Mo_S–v_S(across)(0) is counted, in r²SCAN+rVV10 and the runs that start from it, with a net spin of 0 μB and another shape. There: One Mo lies 0.61 Å sideways from a site of S, with 4 Mo at 2.39 (×2), 2.66 and 3.36 Å and 2 S at 2.56 Å. A site of S is empty, and around it Mo–Mo is 3.00 (×2) and 3.49 Å, against 3.17 Å in the perfect sheet. The two sites are 3.12 Å apart, one above the other.", "Mo_S–v_S(across)(-1) is counted, in r²SCAN+rVV10 and the runs that start from it, with a net spin of 3 μB.", "Mo_S–v_S(across)(-1) has another spin within 0.05 eV in HSE06, so its spin is undecided.", "Mo_S–v_S(across)(-1) has opposed moments in HSE06, which favours them, so it may be a broken-symmetry stand-in for the true spin state. Its largest moment is 1.8 μB there, and 2.6 in r²SCAN+rVV10.", "In HSE06 the level to the charge +2 lies well inside the valence band, and isn't listed.", "In r²SCAN+rVV10 the level to the charge -2 lies well inside the conduction band, and isn't listed."], "host_values": {"lattice_constants_Å": {"HSE06": [3.15], "r²SCAN+rVV10": [3.172], "rev-vdW-DF2": [3.17]}, "bonds_in_HSE06_Å": {"Mo–S": [2.39]}, "band_gap_eV": {"HSE06": 2.22, "screened hybrid": 2.75, "r²SCAN+rVV10": 1.77, "rev-vdW-DF2": 1.73, "r²SCAN+rVV10 with spin–orbit coupling": 1.73, "G₀W₀ from r²SCAN, on HSE06's structure": 2.49}, "valence_band_from_the_vacuum_eV": {"HSE06": -6.38, "screened hybrid": -6.66, "r²SCAN+rVV10": -6.16, "rev-vdW-DF2": -6.16, "r²SCAN+rVV10 with spin–orbit coupling": -6.12}, "static_screening_length_in_r²SCAN+rVV10_Å": 42.2, "formation_energy_eV_per_formula_unit": {"HSE06": -2.92, "r²SCAN+rVV10": -2.78, "rev-vdW-DF2": -2.68}}, "formation_energy_when_neutral_eV": {"caution": "Some of these results are doubtful; see the notes after them.", "from bcc Mo and α-S": {"HSE06": 8.0, "r²SCAN+rVV10": 8.29, "rev-vdW-DF2": 7.99}, "Mo-rich": {"HSE06": 5.08, "r²SCAN+rVV10": 5.52, "rev-vdW-DF2": 5.32}, "S-rich": {"HSE06": 10.93, "r²SCAN+rVV10": 11.07, "rev-vdW-DF2": 10.67}, "notes_on_the_results": {"caution": ["At the charge 0, r²SCAN+rVV10 has another shape or spin than HSE06, and rev-vdW-DF2 starts from that."]}}, "energy_to_part_it_into_its_two_neutral_defects_eV": {"HSE06": -0.12, "r²SCAN+rVV10": -0.07, "rev-vdW-DF2": 0.19}, "charge_with_the_Fermi_level_at_mid_gap": {"HSE06": "0", "screened hybrid": "0", "r²SCAN+rVV10": "0", "rev-vdW-DF2": "0"}, "charges_stable_within_the_gap": {"HSE06": [1, 0, -1], "screened hybrid": [1, 0, -1]}, "charge_transition_levels": [{"transition": "(+1/0)", "caution": "Some of these results are doubtful; see the notes after them.", "from_the_vacuum_eV": {"HSE06": -5.86, "screened hybrid": -5.81, "r²SCAN+rVV10": -5.81, "rev-vdW-DF2": -5.89, "r²SCAN+rVV10 with spin–orbit coupling": -5.81}, "above_the_valence_band_eV": {"HSE06": 0.52, "screened hybrid": 0.85, "r²SCAN+rVV10": 0.35, "rev-vdW-DF2": 0.27, "r²SCAN+rVV10 with spin–orbit coupling": 0.32}, "below_the_conduction_band_eV": {"HSE06": 1.71, "screened hybrid": 1.91, "r²SCAN+rVV10": 1.42, "rev-vdW-DF2": 1.46, "r²SCAN+rVV10 with spin–orbit coupling": 1.41}, "notes_on_the_results": {"caution": ["At the charge 0, r²SCAN+rVV10 has another shape or spin than HSE06, and rev-vdW-DF2 starts from that."]}}, {"transition": "(0/-1)", "from_the_vacuum_eV": {"HSE06": -4.53, "screened hybrid": -4.52, "r²SCAN+rVV10": -4.55, "rev-vdW-DF2": -4.3, "r²SCAN+rVV10 with spin–orbit coupling": -4.55}, "above_the_valence_band_eV": {"HSE06": 1.84, "screened hybrid": 2.14, "r²SCAN+rVV10": 1.61, "rev-vdW-DF2": 1.86, "r²SCAN+rVV10 with spin–orbit coupling": 1.57}, "below_the_conduction_band_eV": {"HSE06": 0.38, "screened hybrid": 0.61, "r²SCAN+rVV10": 0.16, "rev-vdW-DF2": -0.14, "r²SCAN+rVV10 with spin–orbit coupling": 0.16}, "notes_on_the_results": {"caution": ["At the charge 0, r²SCAN+rVV10 has another shape or spin than HSE06, and rev-vdW-DF2 starts from that. At the charge -1, r²SCAN+rVV10 has another shape or spin than HSE06, and rev-vdW-DF2 starts from that."]}}], "agreement_of_the_methods": "HSE06, r²SCAN+rVV10 and rev-vdW-DF2 agree on the sign of the formation energy from the elements, and span 0.30 eV, or 4% of the largest. HSE06, screened hybrid, r²SCAN+rVV10 and rev-vdW-DF2 agree on its charge at mid-gap. From the vacuum, the 4 functionals' (+1/0) levels span 0.08 eV, or 4% of HSE06's gap. From the vacuum, the 4 functionals' (0/-1) levels span 0.25 eV, or 11% of HSE06's gap.", "states": [{"charge": 1, "method": "HSE06", "net_spin_μB": 1, "structure": "One Mo lies 0.32 Å outwards and 0.49 Å sideways from a site of S, with 4 Mo at 2.51 (×2), 2.79 and 3.63 Å and 3 S at 2.58 (×2) and 3.10 Å. A site of S is empty, and around it Mo–Mo is 2.94 (×2) and 3.04 Å, against 3.15 Å in the perfect sheet. The two sites are 3.10 Å apart, one above the other.", "largest_moments_μB": ["Mo 0.96", "Mo 0.11", "Mo -0.07", "Mo -0.07"], "Bader_charges_e": ["Mo +0.68"], "one_electron_levels_in_the_gap_eV": {"HSE06": ["1.34: up, empty, 75% on Mo, 25% on S", "1.81 (×2): up, empty, 78% on Mo, 22% on S", "1.92: up, empty, 73% on Mo, 27% on S", "1.44: down, empty, 74% on Mo, 26% on S", "1.74: down, empty, 73% on Mo, 27% on S", "2.03: down, empty, 73% on Mo, 27% on S", "2.21: down, empty, 77% on Mo, 23% on S"], "r²SCAN+rVV10 with spin–orbit coupling": ["0.27: filled", "0.75: empty", "1.06 (×2): empty", "1.19: empty", "1.32: empty", "1.38 (×2): empty", "1.47: empty", "1.53: empty"]}, "charge_correction_eV": 0.83, "nearest_atoms": ["Mo 0.21 -0.13 1.83", "Mo -1.63 0.94 0.03", "Mo -0.22 -1.63 -0.13", "Mo 1.30 1.00 -0.13", "S 1.28 -2.45 1.55", "S 2.76 0.11 1.55", "S -1.72 2.75 1.56", "S -3.24 0.12 1.56", "S -1.74 2.75 -1.54", "S -3.25 0.13 -1.54", "S -1.72 -2.52 1.49", "S 1.32 2.76 1.49", "S 2.90 0.11 -1.62", "S 1.36 -2.57 -1.62", "S 1.32 2.86 -1.62", "S -1.81 -2.56 -1.62", "Mo 2.90 -1.67 -0.05"], "next_states_found": [{"higher_by_eV": {"HSE06": 0.08}, "net_spin_μB": 1, "structure": "One Mo lies 0.09 Å outwards and 0.61 Å sideways from a site of S, with 4 Mo at 2.41 (×2), 2.70 and 3.38 Å and 2 S at 2.54 Å. A site of S is empty, and around it Mo–Mo is 2.98 (×2) and 3.35 Å, against 3.15 Å in the perfect sheet. The two sites are 3.10 Å apart, one above the other."}]}, {"charge": 0, "method": "HSE06", "net_spin_μB": 2, "structure": "One Mo lies 0.35 Å outwards from a site of S, with 3 Mo at 2.58 Å and 6 S at 3.05 (×3) and 3.06 (×3) Å. A site of S is empty, and around it Mo–Mo is 2.98 Å, against 3.15 Å in the perfect sheet. The two sites are 3.10 Å apart, one above the other.", "largest_moments_μB": ["Mo 1.92", "Mo -0.15", "Mo -0.15", "Mo -0.14", "Mo 0.11", "Mo 0.11", "Mo 0.11"], "Bader_charges_e": ["Mo +0.58"], "one_electron_levels_in_the_gap_eV": {"HSE06": ["0.06: up, filled, 65% on Mo, 35% on S", "0.33 (×2): up, filled, 80% on Mo, 20% on S", "2.03 (×3): up, empty, 76% on Mo, 24% on S", "0.08: down, filled, 64% on Mo, 36% on S", "1.92 (×2): down, empty, 72% on Mo, 28% on S"], "r²SCAN+rVV10 with spin–orbit coupling": ["0.10 (×2): filled", "0.58 (×2): filled", "1.35 (×2): empty", "1.57 (×2): empty", "1.62 (×2): empty", "1.68 (×2): empty"]}, "nearest_atoms": ["Mo 0.00 0.00 1.88", "Mo 0.00 -1.71 -0.05", "Mo 1.49 0.86 -0.05", "Mo -1.49 0.86 -0.05", "S 1.51 -2.62 1.53", "S -1.52 -2.62 1.53", "S 1.52 2.63 1.53", "S -1.53 2.63 1.53", "S 3.04 0.01 1.53", "S -3.04 0.01 1.53", "S -1.53 2.69 -1.58", "S 1.53 2.69 -1.58", "S -3.09 -0.01 -1.58", "S -1.56 -2.66 -1.58", "S 1.56 -2.66 -1.58", "S 3.09 -0.01 -1.58"], "next_states_found": [{"higher_by_eV": {"HSE06": 0.15}, "net_spin_μB": 0, "structure": "One Mo lies 0.62 Å sideways from a site of S, with 4 Mo at 2.38 (×2), 2.66 and 3.33 Å and 2 S at 2.54 Å. A site of S is empty, and around it Mo–Mo is 2.96 (×2) and 3.45 Å, against 3.15 Å in the perfect sheet. The two sites are 3.10 Å apart, one above the other."}]}, {"charge": -1, "method": "HSE06", "net_spin_μB": 1, "structure": "One Mo lies 0.29 Å outwards and 0.05 Å sideways from a site of S, with 3 Mo at 2.56 Å and 4 S at 3.01, 3.04 and 3.08 (×2) Å. A site of S is empty, and around it Mo–Mo is 2.98, 3.00 and 3.17 Å, against 3.15 Å in the perfect sheet. The two sites are 3.10 Å apart, one above the other.", "largest_moments_μB": ["Mo 1.84", "Mo -0.73", "Mo -0.72", "Mo 0.28", "Mo 0.13", "Mo 0.12", "Mo 0.05"], "Bader_charges_e": ["Mo +0.47"], "one_electron_levels_in_the_gap_eV": {"HSE06": ["0.39: up, filled, 71% on Mo, 29% on S", "0.68 (×2): up, filled, 78% on Mo, 22% on S", "0.08: down, filled, 67% on Mo, 33% on S", "0.17: down, filled, 74% on Mo, 26% on S", "1.01: down, filled, 70% on Mo, 30% on S"], "r²SCAN+rVV10 with spin–orbit coupling": ["0.04: filled", "0.17 (×2): filled", "0.21: filled", "0.43 (×2): filled", "0.74: filled", "0.83: filled", "1.13: filled", "1.65: empty", "1.70 (×2): empty"]}, "charge_correction_eV": 0.69, "nearest_atoms": ["Mo 0.02 -0.02 1.83", "Mo -1.49 0.86 -0.04", "Mo -0.09 -1.77 -0.01", "Mo 1.51 0.97 0.00", "S 1.50 -2.62 1.56", "S -1.52 2.64 1.54", "S -3.05 0.00 1.54", "S 3.04 0.02 1.56", "S -1.53 2.69 -1.57", "S 1.52 -2.65 -1.55", "S -3.09 -0.02 -1.57", "S 3.07 0.03 -1.55", "S 1.54 2.72 1.56", "S -1.59 -2.68 1.55", "S 1.53 2.74 -1.59", "S -1.62 -2.68 -1.60"], "next_states_found": [{"higher_by_eV": {"HSE06": 0.01}, "net_spin_μB": 3, "structure": "One Mo lies 0.50 Å outwards from a site of S, with 3 Mo at 2.69 Å and 6 S at 3.07 Å. A site of S is empty, and around it Mo–Mo is 2.98 Å, against 3.15 Å in the perfect sheet. The two sites are 3.10 Å apart, one above the other."}]}], "lowest_neutral_shapes_of_the_search": [{"method": "r²SCAN+rVV10, roughly, in the small cell", "above_the_lowest_eV": 0.0, "net_spin_μB": 0, "structure": "One Mo lies 0.61 Å sideways from a site of S, with 4 Mo at 2.38 (×2), 2.67 and 3.36 Å and 2 S at 2.56 and 2.59 Å. A site of S is empty, and around it Mo–Mo is 2.99, 3.02 and 3.47 Å, against 3.17 Å in the perfect sheet. The two sites are 3.12 Å apart, one above the other."}, {"method": "r²SCAN+rVV10, roughly, in the small cell", "above_the_lowest_eV": 0.02, "net_spin_μB": 2, "structure": "One Mo lies 0.28 Å outwards from a site of S, with 3 Mo at 2.55 (×2) and 2.57 Å and 5 S at 3.05 (×2), 3.08 (×2) and 3.10 Å. A site of S is empty, and around it Mo–Mo is 3.04 Å, against 3.17 Å in the perfect sheet. The two sites are 3.12 Å apart, one above the other."}, {"method": "r²SCAN+rVV10, roughly, in the small cell", "above_the_lowest_eV": 0.54, "net_spin_μB": 4, "structure": "One Mo lies 0.60 Å outwards and 0.29 Å sideways from a site of S, with 3 Mo at 2.70, 2.79 and 2.89 Å and 3 S at 2.84, 2.95 and 2.99 Å. A site of S is empty, and around it Mo–Mo is 2.87, 2.99 and 3.06 Å, against 3.17 Å in the perfect sheet. The two sites are 3.12 Å apart, one above the other."}, {"method": "r²SCAN+rVV10, roughly, in the small cell", "above_the_lowest_eV": 0.62, "net_spin_μB": 2, "structure": "One Mo lies 0.11 Å outwards and 1.11 Å sideways from a site of S, with 3 S at 2.32, 2.53 and 2.64 Å and 4 Mo at 2.32, 2.64, 3.16 and 3.24 Å. A site of S is empty, and around it Mo–Mo is 2.68, 3.01 and 3.08 Å, against 3.17 Å in the perfect sheet. The two sites are 3.12 Å apart, one above the other. Of the host's atoms, these have drawn together: Mo–Mo from 3.17 to 2.68 Å. Of the host's atoms, these have drawn apart: Mo–S from 2.40 to 3.36 Å."}], "run_times": ["r²SCAN+rVV10 single point in our DFT code (48 atoms): 16 s on 4 vCPUs (AMD EPYC).", "r²SCAN+rVV10 rough relaxations of the search, up to eight in turn, in our DFT code, 21 runs (47 atoms): 26 to 2,688 s each on 4 vCPUs (AMD EPYC, Intel Xeon).", "relaxations with a learned potential, and not DFT (47 atoms): 13 s on one shared H100.", "relaxations with the learned potential PET-MAD, and not DFT (47 atoms): 94 s on 16 vCPUs (Intel Xeon).", "r²SCAN+rVV10 single point in our DFT code, 6 runs (107 to 108 atoms): 22 to 88 s each on 16 vCPUs (AMD EPYC, Intel Xeon).", "r²SCAN+rVV10 relaxation in our DFT code, 16 runs (107 atoms): 47 to 288 s each on 16 vCPUs (AMD EPYC, Intel Xeon).", "HSE06 single point in our DFT code (108 atoms): 13 s on one H200.", "HSE06 relaxation in our DFT code, 10 runs (107 atoms): 11 to 24 s each on one H200.", "HSE06 search for a lower electronic state in our DFT code, 4 runs (107 atoms): 30 to 47 s each on one H200.", "r²SCAN+rVV10 search for a lower electronic state in our DFT code, 6 runs (107 atoms): 136 to 367 s each on 16 vCPUs (AMD EPYC, Intel Xeon).", "screened hybrid single point in our DFT code (108 atoms): 22 s on one H200.", "screened hybrid single point with a search for a lower electronic state in our DFT code, 4 runs (107 atoms): 28 to 76 s each on one H200.", "rev-vdW-DF2 single point in our DFT code (108 atoms): 21 s on 16 vCPUs (AMD EPYC).", "rev-vdW-DF2 relaxation with a search for a lower electronic state in our DFT code, 4 runs (107 atoms): 46 to 120 s each on 16 vCPUs (AMD EPYC, Intel Xeon).", "r²SCAN+rVV10 spin–orbit single point in our DFT code (108 atoms): 10 s on one H200.", "r²SCAN+rVV10 spin–orbit single point with a search for a lower electronic state in our DFT code, 4 runs (107 atoms): 13 to 30 s each on one H200.", "HSE06 search for a lower electronic state in our DFT code (107 atoms): 515 s on 32 vCPUs (AMD EPYC).", "HSE06 search for a lower electronic state in our DFT code (107 atoms): 60 s on one H100."]}